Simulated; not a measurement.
{"series": "Al(CH2CHCH2)Cl*, on the clean faces of conductors", "what_changes": "the face", "about": "These values are gathered from the members' own records, and the series may have further members that aren't given here. A pair of members is compared in the methods that have both. The methods disagree on it if two put it in opposite orders, each by more than any stated margin, and it's otherwise too close to tell if one is within that margin. Signs are counted likewise. A percentage is null where the mean size is within the margin. Agreement between methods doesn't show that they're right.", "quantities": [{"quantity": "the energy of Al(solid) + 3 CH4(g) + HCl(g) → Al(CH2CHCH2)Cl* + 4 H2(g), in eV", "methods_and_checks": ["Plane-wave PAW DFT. rev-vdW-DF2 made the structures and vibrations, from starts that learned potentials proposed, and r²SCAN+rVV10, optB88-vdW and RPBE are single points on those structures. optB88-vdW is close kin to rev-vdW-DF2, so their agreement shows little, and RPBE has no dispersion, so it binds large fragments too weakly. A star marks what is adsorbed. Each fragment is alone in its cell on a clean face, where a film that grows is crowded and rough. Energies are electronic, with no zero-point energy unless they say so. Against 9 binding energies of H, O and small molecules on Ru, Rh and Ir, derived from measurements, the mean absolute error was 0.33 eV (29% of the mean size) in rev-vdW-DF2, 0.49 (43%) in r²SCAN+rVV10, 0.33 (29%) in optB88-vdW and 0.29 (25%) in RPBE. In rev-vdW-DF2, all of them were too strong. RPBE's error is mostly that of NH₃ and two alkanes, which it binds too weakly or not at all. In rev-vdW-DF2, 7 differences between them of over 0.2 eV (0.61 on average) were 25% off, and 100% had the right sign. So rev-vdW-DF2 missed our pass mark (0.2 eV and 25%, with differences under 50% off and 85% right in sign). Trends between faces are barely tested. No measured case had a halogen, a precursor or a large ligand, or was on Mo or a compound. In all 26 whole reactions that were checked against tabulated enthalpies (of metal halides, carbonyls and RuO₄), all four methods put the way from the gaseous precursor to the film too far uphill, by a mean 1.6 to 1.9 eV a molecule (47% to 57% of the mean size). Their spread doesn't show this error, and how it's shared among the steps is unknown."], "members": [{"member": "CoAl(110)", "rev-vdW-DF2": -0.39, "r²SCAN+rVV10": -0.41, "optB88-vdW": -0.43, "RPBE": 1.1}, {"member": "IrAl(110)", "rev-vdW-DF2": -0.55, "r²SCAN+rVV10": -0.58, "optB88-vdW": -0.64, "RPBE": 0.87}, {"member": "NiAl(100)", "rev-vdW-DF2": -0.17, "r²SCAN+rVV10": 0.0, "optB88-vdW": -0.39, "RPBE": 1.07}, {"member": "NiAl(110)", "rev-vdW-DF2": 0.72, "r²SCAN+rVV10": 0.9, "optB88-vdW": 0.5, "RPBE": 1.95}, {"member": "Ni₂Al₃(10-11)", "rev-vdW-DF2": 0.12, "r²SCAN+rVV10": 0.34, "optB88-vdW": -0.11, "RPBE": 1.32}], "agreement": {"margin": 0.05, "all methods but RPBE": {"on_each_member's_sign": {"agree": 3, "disagree": 1, "too_close_to_tell": 1}, "on_each_pair's_order": {"agree": 9, "disagree": 0, "too_close_to_tell": 1}}, "all methods": {"on_each_member's_sign": {"agree": 1, "disagree": 4}, "on_each_pair's_order": {"agree": 9, "disagree": 0, "too_close_to_tell": 1}}, "r²SCAN+rVV10 against rev-vdW-DF2": {"on_each_member's_sign": {"agree": 4, "disagree": 0, "too_close_to_tell": 1}, "on_each_pair's_order": {"agree": 10, "disagree": 0}, "mean_difference": 0.104, "mean_absolute_difference_as_percent_of_the_mean_size": 31.8, "mean_absolute_difference_in_changes_between_members_as_percent_of_their_mean_size": 23.0}, "optB88-vdW against rev-vdW-DF2": {"on_each_member's_sign": {"agree": 4, "disagree": 1}, "on_each_pair's_order": {"agree": 9, "disagree": 0, "too_close_to_tell": 1}, "mean_difference": -0.16, "mean_absolute_difference_as_percent_of_the_mean_size": 41.0, "mean_absolute_difference_in_changes_between_members_as_percent_of_their_mean_size": 16.7}, "RPBE against rev-vdW-DF2": {"on_each_member's_sign": {"agree": 2, "disagree": 3}, "on_each_pair's_order": {"agree": 9, "disagree": 0, "too_close_to_tell": 1}, "mean_difference": 1.32, "mean_absolute_difference_as_percent_of_the_mean_size": 337.4, "mean_absolute_difference_in_changes_between_members_as_percent_of_their_mean_size": 25.2}}}]}